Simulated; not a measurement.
{"formula": "Na6PbBr8", "space_group": "Fm-3m", "property": "band gap", "method": {"name": "HSE06, without phonons or spin–orbit coupling, but for the values that name the coupling", "program": "dft", "known_error": "In our tests on ten halides of Tl or Pb, HSE06 without spin–orbit coupling missed the measured gap by 0.3 eV on average, either way."}, "notes": ["The change that spin–orbit coupling makes to the gap is from HSE06 made self-consistent with it.", "In our tests on five halides of Tl or Pb, HSE06's gap with the coupling was 0.4 to 1.0 eV narrower than the measured one."], "structure": {"cell": {"a": 11.863}, "sites": [["Na", "24d", 0, 0.25, 0.25], ["Pb", "4a", 0, 0, 0], ["Br", "8c", 0.25, 0.25, 0.25], ["Br", "24e", 0.2538, 0, 0]], "relaxed_in": "r²SCAN+rVV10", "starting_structure": "a calculated one from the Alexandria database"}, "values": {"band_gap_eV": 4.53, "gap_type": "indirect", "valence_top_at": "X", "conduction_bottom_at": "L", "least_direct_gap_eV": 4.73, "least_direct_gap_at": "L", "band_gap_with_spin_orbit_eV": 3.82, "least_direct_gap_with_spin_orbit_eV": 4.16}, "ground_state": {"method": "r²SCAN+rVV10", "program": "dft", "energy_above_hull_meV_per_atom": 13, "band_gap_eV": 4.07, "band_gap_with_spin_orbit_eV": 3.35, "magnetic_order": "none"}, "run_times": {"this_property": ["HSE06 single point with band energies, 2 runs (15 atoms): 9 s (2×2×2 k-mesh, bands at 1 k-point) and 14 s (16 k-points, bands at 2 k-points) on 16 vCPUs (AMD EPYC).", "HSE06+SOC single point with band energies (15 atoms, 2×2×2 k-mesh, bands at 1 k-point): 35 s on 16 vCPUs (AMD EPYC).", "Together these used 15 vCPU-minutes."]}}